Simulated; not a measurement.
{"formula": "KFeSeS", "space_group": "C2", "property": "magnetic ordering temperature, exchange couplings and magnons", "method": {"name": "r²SCAN linear response, with a classical Monte Carlo", "program": "The DFT code and UppASD 6.0.2", "known_error": "On insulators it came within a fifth of the measured ordering temperature for 10 of 16 in our first test, but within a quarter for only 3 of 11 in a second, where it gave 0.5 to 5 times the measured one."}, "notes": ["The spins are turned slightly, with all the electrons free to relax, and the energy is mapped on E = −Σ J e·e over pairs of unit vectors, so a positive J favours parallel spins.", "The response is on a k-mesh of 105 points, with 92 empty bands and a smearing of 0.05 eV.", "The Curie–Weiss temperature is much rougher than an ordering temperature, and can have the wrong sign where couplings compete.", "A coupling's neighbours are the number of such pairs that an atom of its first site has, on average.", "With the same couplings, quantum spins S would have mean-field and Curie–Weiss temperatures (S + 1)/S times as large as these classical ones.", "For Cr, Mn, Fe and Ni, r²SCAN's couplings are about 1.1 to 1.7 times too strong (judging by Alaei et al., arXiv:2504.15764). Classical spins order too low, which partly hides that in the temperature.", "An element's sites are numbered as they come in the structure.", "The remaining notes are on the crystal's structure and ground state.", "Without a U, the gap in r²SCAN+rVV10 of a compound with moments on an open d shell can be several times too narrow.", "r²SCAN+rVV10 can choose the wrong magnetic order, or give one to a crystal that really has none."], "caution": "Some of these results are doubtful; see the notes after them.", "structure": {"cell": {"a": 7.137, "b": 11.382, "c": 5.515, "beta": 113.65}, "sites": [["K", "2a", 0, 0, 0], ["K", "2b", 0, 0.28, 0.5], ["Fe", "2a", 0, 0.6421, 0], ["Fe", "2b", 0, 0.6496, 0.5], ["Se", "4c", 0.2063, 0.5268, 0.3624], ["S", "4c", 0.1923, 0.7521, 0.8565]], "relaxed_in": "r²SCAN+rVV10", "starting_structure": "a calculated one from the Materials Project"}, "values": {"curie_temperature_K": 343, "mean_field_temperature_K": 1910, "curie_weiss_temperature_K": -2200, "model_keeps_the_order": true, "magnon_bandwidth_meV": 232, "mean_spins_with_what_they_induce_μB": {"Fe1": 4.08, "Fe2": 4.08}, "chief_couplings": [{"pair": "Fe1–Fe2", "distance_Å": 2.76, "neighbours": 2, "spins": "opposed", "J_meV": -254.9}, {"pair": "Fe1–Fe2", "distance_Å": 6.54, "neighbours": 2, "spins": "opposed", "J_meV": -6.7}, {"pair": "Fe1–Fe2", "distance_Å": 7.85, "neighbours": 2, "spins": "opposed", "J_meV": -3.5}, {"pair": "Fe1–Fe1", "distance_Å": 5.51, "neighbours": 2, "spins": "parallel", "J_meV": -15.5}, {"pair": "Fe2–Fe2", "distance_Å": 5.51, "neighbours": 2, "spins": "parallel", "J_meV": -15.6}]}, "ground_state": {"method": "r²SCAN+rVV10", "program": "dft", "energy_above_hull_meV_per_atom": 3, "magnetic_order": "ferrimagnetic"}, "notes_on_the_results": {"notes": ["In this calculation it is an insulator.", "All of one atom's couplings add up to: Fe1 +494, Fe2 +495 meV. In such a sum each counts as positive where it favours this order. The model fades them out between 7 and 14 Å, and each sum is of the faded ones, though the chief couplings are given whole. In the model, parallel spins lie 532 meV per spin above this order, with the structure held.", "In the model this order is stable against every small turn, so no spiral, canting or other order lies lower.", "In one direction its order has next to no stiffness, since its layers or chains are hardly coupled or since couplings cancel, and a lone layer or chain of such spins never quite orders. So the Monte Carlo's figure is only an estimate: the temperature at which the order spreads across the finite sample that was simulated, or across one of its layers. Whether and where the real crystal orders would depend on its anisotropy and on quantum fluctuations, which are left out.", "The magnons are from linear spin-wave theory without anisotropy, and long waves travel at 96 km/s in the fastest direction and 11 in the slowest.", "The remaining notes are on the crystal's structure and ground state.", "Its opposed Fe moments are equal, as in an antiferromagnet, and it counts as ferrimagnetic only because no symmetry relates their sites."]}, "run_times": {"this_property": ["r²SCAN single point (8 atoms, 80 k-points, spin-polarised, light settings): 18 s on 4 vCPUs (Intel Xeon).", "r²SCAN single point with exchange couplings (8 atoms, 105 k-points, spin-polarised): 68 s on 16 vCPUs (AMD EPYC).", "UppASD, classical Heisenberg Monte Carlo temperature scan with the model's ground state and spin waves (2 spins and 114 couplings per cell, supercells of some thousands of spins): 19 s on 16 vCPUs (AMD EPYC).", "Together these used 24 vCPU-minutes."]}}